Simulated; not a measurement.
{"formula": "Ti5Mn4Al", "space_group": "P4/mmm", "property": "electric field gradients and quadrupole couplings", "method": {"name": "r²SCAN", "program": "dft", "known_error": "In our tests on 74 crystals, none a known magnet or with a U, 83 quadrupole couplings lay typically 10% from the measured ones, but small ones can be far off, and in four salts with nearly degenerate d orbitals Fe's Mössbauer splittings were mostly 1.6 to 3 times too large."}, "notes": ["The gradients are for atoms at rest. Vzz is the tensor's principal value of largest size. A coupling is the size of eQVzz/h, for the isotope's tabulated quadrupole moment Q (Stone, IAEA, INDC(NDS)-0833, 2021). A site's number counts its element's sites in the structure's order.", "The gradients are those of the magnetic state, whose order, uneven filling of the orbitals or slight distortion can give a site a gradient or an asymmetry that the structure's symmetry forbids. Where it makes a site's atoms differ, the largest is given. An NQR line leaves out the hyperfine field of that order, which would split it.", "The remaining notes are on the crystal's structure and ground state.", "r²SCAN can give a metal moments that are too large, or that the real one lacks, and can choose the wrong order."], "caution": "The crystal's structure or ground state is in some doubt; see the notes after the results.", "structure": {"cell": {"a": 3.037, "c": 15.271}, "sites": [["Ti", "1a", 0, 0, 0], ["Ti", "2g", 0, 0, 0.2019], ["Ti", "2g", 0, 0, 0.386], ["Mn", "2h", 0.5, 0.5, 0.098], ["Mn", "2h", 0.5, 0.5, 0.2991], ["Al", "1d", 0.5, 0.5, 0.5]], "relaxed_in": "r²SCAN", "starting_structure": "a calculated one from the Alexandria database"}, "values": {"sites": {"Ti1": {"Vzz_1e21_V_per_m2": 1.03, "asymmetry": 0.0, "isotope": "49Ti", "quadrupole_coupling_size_MHz": 6.17, "highest_NQR_line_MHz": 1.32}, "Ti2": {"Vzz_1e21_V_per_m2": -0.68, "asymmetry": 0.0, "isotope": "49Ti", "quadrupole_coupling_size_MHz": 4.09, "highest_NQR_line_MHz": 0.875}, "Ti3": {"Vzz_1e21_V_per_m2": 1.52, "asymmetry": 0.0, "isotope": "49Ti", "quadrupole_coupling_size_MHz": 9.08, "highest_NQR_line_MHz": 1.95}, "Mn1": {"Vzz_1e21_V_per_m2": -0.88, "asymmetry": 0.0, "isotope": "55Mn", "quadrupole_coupling_size_MHz": 7.01, "highest_NQR_line_MHz": 2.1}, "Mn2": {"Vzz_1e21_V_per_m2": 1.88, "asymmetry": 0.0, "isotope": "55Mn", "quadrupole_coupling_size_MHz": 15.0, "highest_NQR_line_MHz": 4.5}, "Al": {"Vzz_1e21_V_per_m2": -0.51, "asymmetry": 0.0, "Vzz_axis": "along c (towards a neighbouring Mn)", "isotope": "27Al", "quadrupole_coupling_size_MHz": 1.8, "highest_NQR_line_MHz": 0.539}}}, "ground_state": {"method": "r²SCAN", "program": "dft", "energy_above_hull_meV_per_atom": 22, "magnetic_order": "ferrimagnetic", "kind_of_order_is_decided_in_this_method": false}, "notes_on_the_results": {"notes": ["By Löwdin's projections, Al's p orbital along the axis of Vzz holds 0.97 electrons, and the two across it 0.86 each on average. These counts move charge from anions to cations, so they compare only between sites with like neighbours, and to about 0.03 electron. In our tests an imbalance of under 0.2 electron followed the gradient poorly.", "At Ti1, Ti2, Ti3, Mn1 and Mn2, a coarser mesh of k-points may change the gradient by up to a quarter, or by 0.04 × 10²¹ V/m² where it is small.", "The remaining notes are on the crystal's structure and ground state.", "The magnetic order is undecided, since the lowest states are too close to rank with confidence."]}, "run_times": {"this_property": ["r²SCAN single point with electric field gradients, 2 runs (10 atoms, spin-polarised): 74 s (2,888 k-points) and 82 s (1,350 k-points) on 16 vCPUs (AMD EPYC).", "r²SCAN single point (10 atoms, 676 k-points, spin-polarised): 31 s on 16 vCPUs (AMD EPYC).", "Together these used 50 vCPU-minutes."]}}